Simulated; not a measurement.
{"fragment": "OH", "formula": "HO", "face": "NiSi₂(111)", "about": "Part of a network of reactions for the thermal atomic layer deposition of NiSi2 on itself. The slab was cut from the crystal at rev-vdW-DF2's lattice (a = 5.437 Å), and is 10.9 Å thick, with its lowest 50% of atoms held and Si outermost. In rev-vdW-DF2 it had the lowest surface energy of 18 endings of 9 low-index faces that aren't polar, each in its smallest cell, at chemical potentials midway between those of the film's equilibria with its two neighbouring solids. In rev-vdW-DF2's tests of this slab with Cl, CO and an adatom, a finer k-mesh than the energies' moved an energy of adsorption by up to 0.02 eV (2.5%), a wider cell (where the site was the same) by 0.009 eV (1.1%), and more held layers by 0.01 eV (1.2%), where the percentages are of those energies' mean size.", "method": "Plane-wave PAW DFT. rev-vdW-DF2 made the structures and vibrations, from starts that learned potentials proposed, and r²SCAN+rVV10, optB88-vdW and RPBE are single points on those structures. optB88-vdW is close kin to rev-vdW-DF2, so their agreement shows little, and RPBE has no dispersion, so it binds large fragments too weakly. A star marks what is adsorbed. Each fragment is alone in its cell on a clean face, where a film that grows is crowded and rough. Energies are electronic, with no zero-point energy unless they say so. The slab is Ni36Si72, with its lowest 54 atoms held, in a cell of 1.15 nm² by 25 Å, with a dipole correction. Its k-mesh is 2×2 shifted for structures and 3×3 shifted for energies, which are extrapolated from a Gaussian smearing of 0.2 eV. Each energy had a search for lower electronic states. rev-vdW-DF2's also tested for a magnet, and the other methods have spin only where it found one. Free molecules and solids were relaxed in rev-vdW-DF2 too, in cells and meshes of their own, and each method has one cutoff for them and the slab. Atoms count as bonded within 1.22 times the sum of their covalent radii plus 0.1 Å, and hollows of different stacking aren't told apart. Wavenumbers are with the slab held still, so by the reduced mass the stretch of a bond to one of its atoms is too low, by up to about half where that atom is much the lighter.", "search": "The learned potential PET-MAD relaxed 32 starts, which were made by docking it at random sites. It then tried 16 changes to the lowest. Another learned potential relaxed 48 more starts. DFT relaxed 2 of the proposed structures.", "known_errors": ["Against 9 binding energies of H, O and small molecules on Ru, Rh and Ir, derived from measurements, the mean absolute error was 0.33 eV (29% of the mean size) in rev-vdW-DF2, 0.49 (43%) in r²SCAN+rVV10, 0.33 (29%) in optB88-vdW and 0.29 (25%) in RPBE. In rev-vdW-DF2, all of them were too strong. RPBE's error is mostly that of NH₃ and two alkanes, which it binds too weakly or not at all. In rev-vdW-DF2, 7 differences between them of over 0.2 eV (0.61 on average) were 25% off, and 100% had the right sign. So rev-vdW-DF2 missed our pass mark (0.2 eV and 25%, with differences under 50% off and 85% right in sign). Trends between faces are barely tested. No measured case had a halogen, a precursor or a large ligand, or was on Mo or a compound.", "A random 75 early fragments were searched again, about three times as hard and from another seed. In rev-vdW-DF2 that found a state over 0.1 eV lower (3% of a mean formation energy) in 6 of them, by at most 0.8 eV. The larger ones among them had had about 50 to 65 starts on PET-MAD, where later ones have 112."], "formation_energy_eV": {"reaction": "H2O(g) → OH* + 0.5 H2(g)", "rev-vdW-DF2": -1.14, "r²SCAN+rVV10": -1.29, "optB88-vdW": -1.21, "RPBE": -0.86, "range": "0.43 eV, 38% of their mean size (0.15 eV without RPBE)", "signs": "agree"}, "in_rev-vdW-DF2": {"bonded": "O to 1 Si", "bonds_to_the_slab_Å": {"O1–Si(s)": [1.66]}, "own_bonds_Å": {"O1–H2": 0.97}, "bader_charge_e": -0.8, "bader_charges_e": {"O1": -1.37, "H2": 0.57}, "work_function_eV": {"clean": 4.74, "with_it": 4.69}, "largest_move_of_a_slab_atom_Å": 0.06, "structure_Å": "O1 0.00 0.00 1.72; H2 -0.01 0.85 2.20; Si(s) 0.01 0.08 0.06"}, "run_times": ["a search for a fragment's poses with the learned potential PET-MAD (110 atoms): 358 s on 16 vCPUs (AMD EPYC).", "relaxations with a learned potential, and not DFT (110 atoms): 2 s on one shared H100.", "rev-vdW-DF2 relaxation of a slab, 3 runs (108 to 110 atoms): 33 to 93 s each on 16 vCPUs (AMD EPYC, Intel Xeon).", "rev-vdW-DF2 single point on a slab, with a search for lower electronic states, 3 runs (108 to 110 atoms): 17 to 950 s each on 16 vCPUs (AMD EPYC, Intel Xeon).", "r²SCAN+rVV10 single point on a slab, with a search for lower electronic states, 2 runs (108 to 110 atoms): 132 to 141 s each on 16 vCPUs (AMD EPYC).", "optB88-vdW single point on a slab, with a search for lower electronic states, 2 runs (108 to 110 atoms): 29 to 142 s each on 16 vCPUs (AMD EPYC, Intel Xeon).", "RPBE single point on a slab, with a search for lower electronic states, 2 runs (108 to 110 atoms): 36 to 76 s each on 16 vCPUs (AMD EPYC, Intel Xeon).", "rev-vdW-DF2 force constants of an adsorbate by finite differences in the DFT code (110 atoms): 259 s on 16 vCPUs (AMD EPYC)."]}